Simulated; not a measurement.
{"formula": "MgZrN2", "space_group": "I4_1/amd", "property": "point defect", "of": {"defect": "Mg vacancy"}, "method": {"name": "HSE06 supercell at one k-point, with the atoms held where r²SCAN left them after a search in PBEsol, and corrected for its size", "program": "VASP 6.6.1, with our DFT code for the band gap and the permittivities, and pydefect 0.10.1 for the correction", "known_error": "This sort of defect wasn't checked systematically, but donors' levels deeper than 0.1 eV were 0.3 eV from measured ones on average, and anion vacancies' 0.5 eV."}, "notes": ["Charges from +4 to −2 were calculated, in a supercell of 80 atoms whose images lie 10.0 Å apart. There, at one mean-value k-point, away from Γ, VASP relaxed 31 defect structures with PBEsol, and then, with r²SCAN, the best at each charge that the defect held. A relaxation stops, often at its first step in the second functional, once it is predicted to gain under 4 meV more in the first or 8 meV in the second, and that gain is counted. One that runs out of steps may have up to 50 meV left. The size correction (after Kumagai and Oba) uses a static permittivity of 42 to 56 by axis.", "VASP then ran HSE06 on six of the defect's structures and on the perfect cell, with the atoms held. Those are the states that were stable in r²SCAN or might become so, and the hybrid hasn't tested any other charge. The valence-band top is the perfect cell's highest level, moved by r²SCAN's step from its k-point to the true top, and the gap of 1.6 eV is HSE06's by our DFT code.", "At a charge of 0 or above, the vacancy's holes can bond the anions around it in many ways. So further starting structures brought those anions together, or moved one towards the empty site. The most promising new structures, if any, were also relaxed in r²SCAN, and count where it finds them clearly lower. A still lower one isn't ruled out.", "Only the nearest neighbours are listed, so longer bonds may be left out."], "caution": "Some of these results are doubtful; see the notes after them.", "values": {"host_band_gap_eV": 1.6, "stable_charges": [4, -2], "transition_levels": [{"charges": "+4/-2", "above_valence_band_eV": 0.49, "below_conduction_band_eV": 1.11}]}, "structure": {"origin_choice": 2, "cell": {"a": 4.457, "c": 9.209}, "sites": [["Mg", "4a", 0, 0.75, 0.125], ["Zr", "4b", 0, 0.25, 0.375], ["N", "8e", 0, 0.25, 0.1347]], "relaxed_in": "r²SCAN", "starting_structure": "a calculated one from the Materials Project"}, "ground_state": {"method": "r²SCAN", "program": "our DFT code", "energy_above_hull_meV_per_atom": 0, "magnetic_order": "none"}, "notes_on_the_results": {"notes": ["As the Fermi level rises through the gap, the defect's charge goes from +4 to −2. (+4/−2) lies 0.49 eV above the valence-band top and 1.11 eV below the conduction-band bottom. It takes more than one electron at once (negative U), and there the charge +3 lies 0.48 eV higher, +2 lies 0.87 eV higher, +1 lies 1.53 eV higher, 0 lies 0.95 eV higher by a hydrogen-like estimate and −1 lies 0.47 eV higher by a hydrogen-like estimate.", "Counting from the valence-band top, the study from r²SCAN's energies, in the same gap, has (+4/−2) at 0.47 eV.", "At a charge of −2, its 6 nearest N (at first 2.23 to 2.39 Å away) move about 0.1 Å outwards. At a charge of +4, one N atom nearby moves 1.9 Å, and then has 2 N at 1.32 to 1.35 Å.", "At a charge of +4, HSE06 leaves a force of 1.2 eV/Å, net of any in the perfect cell, on an atom, so that state might gain up to some tenths of an eV by relaxing.", "The remaining notes are on the crystal's structure and ground state.", "At its size, the gap in r²SCAN is typically 20 to 40% too narrow, by our tests, and can be under half the real one."]}, "run_times": {"this_property": ["Our DFT code, r²SCAN single point (8 atoms, 5×5×5 k-mesh): 2 s on 4 vCPUs (AMD EPYC 9R45).", "Our DFT code, HSE06 single point (8 atoms, 147 k-points): 9.7 min on 16 vCPUs (Intel Xeon).", "Our DFT code, r²SCAN single point with band energies (8 atoms, 245 k-points, bands at 4 k-points): 4 s on 4 vCPUs (Intel Xeon 6975P-C).", "Our DFT code, r²SCAN DFPT Γ-point phonons, permittivity and Born charges with their ground state (8 atoms, 245 k-points, 980-point k-mesh for the density and further k-points of its own for the field's response): 32 s on 16 vCPUs (Intel Xeon).", "pydefect, finite-size charge corrections, 36 runs: 2 to 4 s each on 4 vCPUs, summing to 1.7 min.", "Its runs, timed or not, include those on the perfect crystal, and the semilocal search for the defect's structures."]}}